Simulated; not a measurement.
{"step": "Ru(tmm)(CO)3* → Ru(CH2C(CH)CH2)(CO)3* + H*", "covered_by": "tmm*, 3 in the cell, or 1.9 a nm²", "abbreviations": {"tmm": "trimethylenemethane, C4H6"}, "face": "Ru(0001)", "about": "Part of a network of reactions for the thermal atomic layer deposition of Ru on itself. The slab was cut from the crystal at rev-vdW-DF2's lattice (a = 2.711, c = 4.276 Å), and is 6.4 Å thick, with its lowest 50% of atoms held. In rev-vdW-DF2's tests of this slab with Cl, CO and an adatom, a finer k-mesh than the energies' moved an energy of adsorption by up to 0.01 eV (0.5%), a wider cell (where the site was the same) by 0.01 eV (0.6%), and more held layers by 0.07 eV (3.3%), where the percentages are of those energies' mean size.", "method": "Plane-wave PAW DFT in our DFT code. rev-vdW-DF2 made the structures and vibrations, from starts that learned potentials proposed, and r²SCAN+rVV10, optB88-vdW and RPBE are single points on those structures. optB88-vdW is close kin to rev-vdW-DF2, so their agreement shows little. RPBE has no dispersion, so it binds large fragments too weakly, to the slab and to each other. A star marks what is adsorbed. Energies are electronic, with no zero-point energy unless they say so. PET-MAD ran with D3 dispersion. The slab is Ru100, with its lowest 50 atoms held, in a cell of 1.59 nm² by 25 Å, with a dipole correction. Its k-mesh is 2×2 shifted for structures and 3×3 shifted for energies, which are extrapolated from a Gaussian smearing of 0.2 eV. Each energy had a search for lower electronic states. rev-vdW-DF2's also tested for a magnet, and the other methods have spin only where it found one. In a bond or a structure the slab's atoms are marked (s) and the layer's (l), and z is from the slab's highest atom under the layer alone. Atoms count as bonded within 1.22 times the sum of their covalent radii plus 0.1 Å, and hollows of different stacking aren't told apart. Wavenumbers are with the slab held still, so by the reduced mass the stretch of a bond to one of its atoms is too low, by up to about half where that atom is much the lighter. The layer is held still too, so the stretch of a heavy atom's bond to one of its light atoms can be several times too low. The layer's copies are spectators, and whatever the equation names is added to them. Every structure has that same count, which stay whole on the slab but are arranged anew, and its energy is taken against the layer alone, as its own search arranged it, which needn't be the lowest way. What is added can squeeze the spectators into the rest of a small cell, which can cost more than on a wide face at this coverage. Only a metal atom that is added, bare or in a complex, may bond to spectators, and not if one of its ligands is their like. Any other bond to one counts as another species, and so as another step. Whether such a layer would form, or last at a process's temperature, isn't tested here. Each reactant and product is at its lowest found, in a cell of its own with the whole layer. But Ru(tmm)(CO)3* was sought by landing the free molecule, so a lower form may lie behind a barrier. A path may pass through such a form, and the values still count from the given one.", "the_layer_alone_in_rev-vdW-DF2": {"copies_by_their_bonds": {"C to 1 Ru (×3)": 3}}, "search": "The learned potential PET-MAD began 18 scans and 40 guesses with the bonds half made, tried tops in 64 further arrangements of the spectators, and refined the lowest. DFT tried 3 of its lowest paths, and a lower one may exist. Moves between sites, of the spectators too, are taken to be faster than the step.", "known_errors": ["Against 15 barriers of small molecules on Ru, Rh, Ir and NiAl, derived from measurements (three are those of functionals that match molecular beams, one of them RPBE), the mean absolute error was 0.41 eV (46% of the mean size) in rev-vdW-DF2, 0.50 (55%) in r²SCAN+rVV10, 0.35 (39%) in optB88-vdW and 0.16 (18%) in RPBE. On average rev-vdW-DF2 put the 7 from the gas 0.56 eV (77%) too low, the 5 splittings on the surface 0.29 eV (31%) too low and the 3 recombinations 0.28 eV (22%) too high. In rev-vdW-DF2, 29 differences between them of over 0.2 eV (0.87 on average) were 58% off, and 86% had the right sign. So rev-vdW-DF2 missed our pass mark (0.2 eV and 25%, with differences under 50% off and 85% right in sign). RPBE met it. Trends between faces are barely tested. No measured case had a halogen, a precursor or a large ligand, or was on Mo or a silicide.", "In all 26 whole reactions that were checked against tabulated enthalpies (of metal halides, carbonyls and RuO₄), all four methods put the way from the gaseous precursor to the film too far uphill, by a mean 1.6 to 1.9 eV a molecule (47% to 57% of the mean size). Their spread doesn't show this error, and how it's shared among the steps is unknown.", "That check is of clean faces. Among spectators only two values were checked, water's binding among O on Ru and CO's barrier to burning among O on Rh (with 0.44 of a layer, against the measured 0.5), and the mean absolute error was 0.18 eV (20% of the mean size) in rev-vdW-DF2, 0.33 (37%) in r²SCAN+rVV10, 0.18 (21%) in optB88-vdW and 0.27 (30%) in RPBE. These are too few for a pass.", "A lower arrangement may exist. A fragment that is no step's reactant has seldom had such a start.", "Of 161 random states and tops on covered faces, a search twice as long from another seed found one lower by over 0.1 eV for 29 (18%), by 1.12 eV at most, and only a higher one for 25. It found one for 1 of the 2 that had none.", "In 14 random cases with no spin in the narrower cells, VASP's r²SCAN+rVV10 gave the saddles' heights over their two ends within 0.008 eV of this program's on average (1.0% of their mean size), and 0.04 eV at worst."], "outcome": "The top is a saddle that was converged on DFT's forces, with a negative curvature along its mode. DFT relaxations from its two sides gave the structures before and after it. Those could stop at 0.05 eV/Å, so either may be a shelf and no true minimum.", "top_above_the_reactants_eV": {"covered": {"rev-vdW-DF2": 0.46, "r²SCAN+rVV10": 0.47, "optB88-vdW": 0.51, "RPBE": 0.45, "range": "0.06 eV, 13% of their mean size (0.05 eV without RPBE)"}, "clean": {"rev-vdW-DF2": 0.36, "r²SCAN+rVV10": 0.38, "optB88-vdW": 0.49, "RPBE": 0.59}}, "top_above_the_free_molecule_eV": {"covered": {"rev-vdW-DF2": -2.75, "r²SCAN+rVV10": -3.33, "optB88-vdW": -2.52, "RPBE": 0.29, "range": "3.62 eV, 163% of their mean size (0.81 eV without RPBE)", "signs": "differ, but only by RPBE's"}, "clean": {"rev-vdW-DF2": -3.04, "r²SCAN+rVV10": -3.62, "optB88-vdW": -2.73, "RPBE": -0.48}}, "rise_of_the_top_from_the_clean_face_eV": {"rev-vdW-DF2": 0.29, "r²SCAN+rVV10": 0.29, "optB88-vdW": 0.21, "RPBE": 0.77, "range": "0.56 eV, 144% of their mean size (0.08 eV without RPBE)", "signs": "agree"}, "entrance": "PET-MAD pressed the molecule through the layer onto the slab and lifted it off in several ways, and DFT relaxed only the highest point of the lowest one or two, with the height of its centre held and springs that keep its bonds from stretching far, which can raise it. A point whose layer then moved by over 0.8 Å is passed over, so the easiest way in may be lower. It lay 4.1 Å from the slab, and at -0.27 eV against the free molecule in rev-vdW-DF2. So no clear barrier over the gas was seen, but the potential may hide one further in.", "rates": {"about": "By transition-state theory, at kT/h over the highest in free energy of the top and the two sides, with no tunnelling, diffusion or count of equivalent paths. Where two fragments meet, a constant is per site, and is to be multiplied by both coverages. The adsorbate's atoms vibrate harmonically on a rigid slab, with imaginary modes and those under 50 cm⁻¹ raised to that, which understates the entropy of what is loosely bound. They leave out the layer's own vibrations and the entropy of its arrangements. The products apart have no energy here, so no rise to them is counted.", "°C": [200, 300, 400], "forward": {"rev-vdW-DF2_zero_point_change_to_the_top_eV": -0.12, "rev-vdW-DF2_prefactor_over_the_top_at_300_°C_per_s": "6.4e+12", "log10_rate_constant_per_s": {"rev-vdW-DF2": [9.2, 9.9, 10.3], "r²SCAN+rVV10": [9.1, 9.8, 10.3], "optB88-vdW": [8.7, 9.4, 10.0], "RPBE": [9.3, 9.9, 10.4], "range": [0.6, 0.5, 0.4], "range_without_RPBE": [0.5, 0.5, 0.3]}}, "from_the_gas": {"about": "Of an ideal gas that is trapped at every collision, and then either leaves or takes this step, on 15 sites a nm². It assumes a free way to where the path begins, which may be a ready hole in the layer, so the real chance may be orders of magnitude lower.", "collisions_per_site_and_s_at_10_Pa": [5200.0, 4700.0, 4400.0], "log10_chance_per_collision_if_the_way_in_is_free": {"rev-vdW-DF2": [0.0, 0.0, 0.0], "r²SCAN+rVV10": [0.0, 0.0, 0.0], "optB88-vdW": [0.0, 0.0, 0.0], "RPBE": [-7.2, -6.9, -6.6], "range": [7.2, 6.9, 6.6], "range_without_RPBE": [0.0, 0.0, 0.0]}}}, "in_rev-vdW-DF2": {"apart": {"Ru(tmm)(CO)3*": "Ru to 3 Ru; C to 2 Ru; C to 3 Ru; O to 1 Ru; C to 1 Ru"}, "along_the_path": {"before": {"eV_against_the_top_on_the_structures_mesh": -0.41, "parting_C9–H10_Å": 1.15, "bonded": "Ru to 3 Ru; C to 3 Ru; H to 1 Ru; C to 1 Ru (×2); O to 1 Ru"}, "top": {"eV_against_the_top_on_the_structures_mesh": 0.0, "parting_C9–H10_Å": 1.63, "bonded": "Ru to 3 Ru; C to 3 Ru; H to 1 Ru (×2); C to 1 Ru (×2)"}, "after": {"eV_against_the_top_on_the_structures_mesh": -0.63, "parting_C9–H10_Å": 2.7, "bonded": "Ru to 3 Ru; C to 3 Ru; H to 3 Ru; H to 1 Ru; C to 1 Ru (×2)"}}, "at_the_top": {"bonds_to_the_slab_Å": {"Ru1–Ru(s)": [2.7, 2.76, 2.81], "C9–Ru(s)": [2.08, 2.12, 2.33], "H10–Ru(s)": [1.66], "H11–Ru(s)": [1.96], "C14–Ru(s)": [1.96], "C16–Ru(s)": [1.96]}, "own_bonds_Å": {"Ru1–C2": 2.21, "Ru1–C5": 2.23, "C2–C5": 1.44, "Ru1–C6": 2.24, "C5–C6": 1.43, "C5–C9": 1.48, "C9–H11": 1.16, "Ru1–C12": 1.89, "C12–O13": 1.16, "Ru1–C14": 2.19, "C14–O15": 1.19, "Ru1–C16": 2.1, "C16–O17": 1.22}, "bader_charge_e": -1.11, "bader_charges_e": {"Ru1": 0.62, "C2": -0.14, "C5": -0.05, "C6": -0.12, "C9": -0.34, "C12": 0.95, "O13": -1.11, "C14": 0.7, "O15": -1.14, "C16": 0.57, "O17": -1.12}, "work_function_eV": {"the_layer_alone": 4.32, "with_it": 4.47}, "wavenumbers_cm-1": "810i 44 62 67 91 94 128 144 158 196 205 237 259 283 343 359 363 380 410 420 435 443 468 487 504 514 558 574 628 726 776 795 871 881 925 946 995 1206 1289 1322 1420 1437 1534 1719 1864 1983 2315 2991 3022 3091 3111", "to_the_nearest_spectators_Å": ["H4–H(l) 2.01", "O17–H(l) 2.29", "O15–H(l) 2.35"], "structure_Å": "Ru1 0.00 0.00 2.29; C2 1.33 1.57 3.11; H3 1.49 1.39 4.18; H4 2.23 1.82 2.55; C5 0.10 2.19 2.70; C6 -1.05 1.66 3.37; H7 -0.99 1.45 4.44; H8 -2.05 1.93 3.00; C9 -0.03 3.09 1.53; H10 1.39 3.87 1.68; H11 -0.88 3.83 1.80; C12 0.01 -0.98 3.91; O13 0.03 -1.59 4.89; C14 -2.04 -0.72 2.01; O15 -2.91 -0.89 2.81; C16 1.36 -1.51 1.76; O17 2.00 -2.44 2.23; Ru(s) -1.53 -0.73 0.11; Ru(s) 1.24 -0.68 -0.01; Ru(s) -0.16 1.66 0.02; Ru(s) -1.48 3.96 -0.06; Ru(s) 1.22 3.93 0.04; H(l) 4.22 2.13 2.54; H(l) 1.15 -4.53 2.57; H(l) -4.52 -2.57 2.50"}}, "doubts": ["Some of these results are doubtful; see the notes after them."], "notes_on_the_results": {"doubts": ["In rev-vdW-DF2 1 of 5 starts of Ru(tmm)(CO)3* on the clean face didn't stay as they were. The lowest of those became Ru(tmm)(CO)2* + CO*, 0.20 eV below the given state, which may be short-lived."]}, "run_times": ["a search for a fragment's layers with the learned potential PET-MAD (180 atoms): 4,801 s on 16 vCPUs (Intel Xeon).", "anneals by molecular dynamics, and relaxations with a learned potential, and not DFT (130 atoms): 103 s on one shared H100.", "relaxations with a learned potential, and not DFT (130 atoms): 1 s on one shared H100.", "rev-vdW-DF2 relaxation of a slab in our DFT code, 4 runs (130 atoms): 121 to 221 s each on 16 vCPUs (AMD EPYC).", "rev-vdW-DF2 single point on a slab in our DFT code, with a search for lower electronic states, 3 runs (130 to 147 atoms): 81 to 1,877 s each on 16 vCPUs (AMD EPYC, Intel Xeon).", "a search for a fragment's poses with the learned potential PET-MAD (117 atoms): 906 s on 16 vCPUs (AMD EPYC).", "a search for a step's saddles with the learned potential PET-MAD, 2 runs (117 to 147 atoms): 574 to 1,725 s each on 16 vCPUs (AMD EPYC, Intel Xeon).", "a search for a fragment's poses among spectators with the learned potential PET-MAD (147 atoms): 1,810 s on 16 vCPUs (Intel Xeon).", "rev-vdW-DF2 search for a saddle and its ends in our DFT code, with the learned potential PET-MAD choosing the steps (147 atoms): 1,745 s on 16 vCPUs (AMD EPYC).", "r²SCAN+rVV10 single point on a slab in our DFT code, with a search for lower electronic states, 2 runs (130 to 147 atoms): 342 to 1,021 s each on 16 vCPUs (AMD EPYC, Intel Xeon).", "optB88-vdW single point on a slab in our DFT code, with a search for lower electronic states, 2 runs (130 to 147 atoms): 143 to 166 s each on 16 vCPUs (AMD EPYC).", "RPBE single point on a slab in our DFT code, with a search for lower electronic states, 2 runs (130 to 147 atoms): 141 to 143 s each on 16 vCPUs (AMD EPYC, Intel Xeon).", "rev-vdW-DF2 force constants of an adsorbate by finite differences in our DFT code, 3 runs (147 atoms): 1,346 to 4,246 s each on 16 vCPUs (AMD EPYC, Intel Xeon)."]}